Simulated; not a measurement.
{"fragment": "cyclo[CH(CH3)CH2CH2CH2CH2]", "formula": "C6H12", "face": "Ir(100)", "about": "Part of a network of reactions for the thermal atomic layer deposition of Ir on itself. The slab was cut from the crystal at rev-vdW-DF2's lattice (a = 3.859 Å), and is 7.7 Å thick, with its lowest 60% of atoms held. In rev-vdW-DF2 its surface energy is 22% above that of the lowest face that was tried, (111). In rev-vdW-DF2's tests of this slab with Cl, CO and an adatom, a finer k-mesh than the energies' moved an energy of adsorption by up to 0.009 eV (0.5%), a wider cell (where the site was the same) by 0.02 eV (0.9%), and more held layers by 0.06 eV (3.3%), where the percentages are of those energies' mean size. This face is as it was cut. A real clean Ir(100) takes on a denser, nearly hexagonal top layer, which many adsorbates undo, and which wasn't calculated.", "method": "Plane-wave PAW DFT. rev-vdW-DF2 made the structures and vibrations, from starts that learned potentials proposed, and r²SCAN+rVV10, optB88-vdW and RPBE are single points on those structures. optB88-vdW is close kin to rev-vdW-DF2, so their agreement shows little, and RPBE has no dispersion, so it binds large fragments too weakly. A star marks what is adsorbed. Each fragment is alone in its cell on a clean face, where a film that grows is crowded and rough. Energies are electronic, with no zero-point energy unless they say so. The slab is Ir80, with its lowest 48 atoms held, in a cell of 1.19 nm² by 25 Å, with a dipole correction. Its k-mesh is 2×2 shifted for structures and 3×3 shifted for energies, which are extrapolated from a Gaussian smearing of 0.2 eV. Each energy had a search for lower electronic states. rev-vdW-DF2's also tested for a magnet, and the other methods have spin only where it found one. Free molecules and solids were relaxed in rev-vdW-DF2 too, in cells and meshes of their own, and each method has one cutoff for them and the slab. Atoms count as bonded within 1.22 times the sum of their covalent radii plus 0.1 Å, and hollows of different stacking aren't told apart. Wavenumbers are with the slab held still, so by the reduced mass the stretch of a bond to one of its atoms is too low, by up to about half where that atom is much the lighter.", "search": "The learned potential PET-MAD relaxed 112 starts, which were made by docking it at random sites. It then tried 96 changes to the lowest. Another learned potential relaxed 144 more starts. DFT relaxed 4 of the proposed structures.", "known_errors": ["Against 9 binding energies of H, O and small molecules on Ru, Rh and Ir, derived from measurements, the mean absolute error was 0.33 eV (29% of the mean size) in rev-vdW-DF2, 0.49 (43%) in r²SCAN+rVV10, 0.33 (29%) in optB88-vdW and 0.29 (25%) in RPBE. In rev-vdW-DF2, all of them were too strong. RPBE's error is mostly that of NH₃ and two alkanes, which it binds too weakly or not at all. In rev-vdW-DF2, 7 differences between them of over 0.2 eV (0.61 on average) were 25% off, and 100% had the right sign. So rev-vdW-DF2 missed our pass mark (0.2 eV and 25%, with differences under 50% off and 85% right in sign). Trends between faces are barely tested. No measured case had a halogen, a precursor or a large ligand, or was on Mo or a compound.", "A random 75 early fragments were searched again, about three times as hard and from another seed. In rev-vdW-DF2 that found a state over 0.1 eV lower (3% of a mean formation energy) in 6 of them, by at most 0.8 eV. The larger ones among them had had about 50 to 65 starts on PET-MAD, where later ones have 112."], "adsorption_energy_eV": {"reaction": "cyclo[CH(CH3)CH2CH2CH2CH2](g) → cyclo[CH(CH3)CH2CH2CH2CH2]*", "rev-vdW-DF2": -0.83, "r²SCAN+rVV10": -1.03, "optB88-vdW": -0.92, "RPBE": 0.29, "range": "1.32 eV, 172% of their mean size (0.20 eV without RPBE)", "signs": "differ, but only by RPBE's"}, "formation_energy_eV": {"reaction": "6 CH4(g) → cyclo[CH(CH3)CH2CH2CH2CH2]* + 6 H2(g)", "rev-vdW-DF2": 3.17, "r²SCAN+rVV10": 3.53, "optB88-vdW": 3.11, "RPBE": 5.14, "range": "2.03 eV, 54% of their mean size (0.42 eV without RPBE)", "signs": "agree"}, "desorption": {"about": "Whole, by detailed balance with an ideal gas, assuming that every collision sticks with no barrier, on 15 sites a nm². It may react sooner. The adsorbate's atoms vibrate harmonically on a rigid slab, with imaginary modes and those under 50 cm⁻¹ raised to that, which understates the entropy of what is loosely bound.", "°C": [200, 300, 400], "rev-vdW-DF2_zero_point_change_on_adsorbing_eV": -0.1, "free_energy_of_adsorption_at_10_Pa_eV": {"rev-vdW-DF2": [0.35, 0.61, 0.86], "r²SCAN+rVV10": [0.15, 0.41, 0.66], "optB88-vdW": [0.27, 0.52, 0.78]}, "log10_rate_constant_per_s": {"rev-vdW-DF2": [7.7, 9.2, 10.3], "r²SCAN+rVV10": [5.6, 7.5, 8.8], "optB88-vdW": [6.8, 8.5, 9.7], "range": [2.1, 1.7, 1.5]}, "unbound_at_this_structure_or_too_weakly_bound_for_a_rate_in": ["RPBE"]}, "in_rev-vdW-DF2": {"bonded": "H to 1 Ir", "bonds_to_the_slab_Å": {"H6–Ir(s)": [1.98]}, "own_bonds_Å": {"C1–C5": 1.51, "C5–H6": 1.16, "C5–C7": 1.53, "C7–C10": 1.55, "C10–C13": 1.54, "C5–C16": 1.53, "C13–C16": 1.53}, "bader_charge_e": 0.1, "bader_charges_e": {"C1": 0.02, "C5": 0.04, "C7": 0.02, "C10": 0.03, "C13": 0.02, "C16": 0.03}, "work_function_eV": {"clean": 5.81, "with_it": 5.02}, "d_band_centre_of_the_bonded_atoms_when_clean_eV": -2.02, "largest_move_of_a_slab_atom_Å": 0.03, "wavenumbers_cm-1": "31 47 59 100 102 111 127 228 241 300 432 523 596 724 779 825 869 884 896 914 960 974 1016 1068 1078 1132 1141 1163 1184 1198 1222 1231 1244 1282 1306 1352 1357 1404 1411 1426 1428 1437 2211 2472 2843 2855 2902 2921 2941 2968 2973 2985 2998 2999", "poses_and_their_eV_above_it_on_the_structures_mesh": [["H to 1 Ir", 0.0], ["no bond to the slab", 0.0], ["no bond to the slab", 0.07]], "structure_Å": "C1 0.00 0.00 3.62; H2 -0.08 0.07 4.72; H3 -0.63 0.79 3.18; H4 1.04 0.21 3.34; C5 -0.44 -1.37 3.15; H6 -0.32 -1.38 2.00; C7 -1.89 -1.76 3.44; H8 -2.58 -1.32 2.69; H9 -2.19 -1.34 4.41; C10 -1.94 -3.31 3.45; H11 -2.59 -3.71 2.65; H12 -2.35 -3.69 4.40; C13 -0.48 -3.77 3.26; H14 -0.23 -4.70 3.78; H15 -0.31 -4.00 2.16; C16 0.38 -2.57 3.63; H17 0.49 -2.50 4.73; H18 1.40 -2.60 3.20; Ir(s) -0.27 -1.33 0.02"}, "run_times": ["a search for a fragment's poses with the learned potential PET-MAD (98 atoms): 862 s on 16 vCPUs (AMD EPYC).", "relaxations with a learned potential, and not DFT (98 atoms): 29 s on one shared H100.", "rev-vdW-DF2 relaxation of a slab, 5 runs (80 to 98 atoms): 58 to 1,014 s each on 16 vCPUs (AMD EPYC, Intel Xeon).", "rev-vdW-DF2 single point on a slab, with a search for lower electronic states, 3 runs (80 to 98 atoms): 29 to 681 s each on 16 vCPUs (AMD EPYC).", "r²SCAN+rVV10 single point on a slab, with a search for lower electronic states, 2 runs (80 to 98 atoms): 193 to 517 s each on 16 vCPUs (AMD EPYC, Intel Xeon).", "optB88-vdW single point on a slab, with a search for lower electronic states, 2 runs (80 to 98 atoms): 49 to 177 s each on 16 vCPUs (AMD EPYC, Intel Xeon).", "RPBE single point on a slab, with a search for lower electronic states, 2 runs (80 to 98 atoms): 56 s each on 16 vCPUs (AMD EPYC).", "rev-vdW-DF2 force constants of an adsorbate by finite differences in the DFT code, 3 runs (98 atoms): 866 to 2,395 s each on 16 vCPUs (AMD EPYC, Intel Xeon)."]}